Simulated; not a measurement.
{"formula": "CsNiRuBr6", "space_group": "P312", "property": "refractive index and optical absorption", "method": {"name": "r²SCAN+U+rVV10 by independent particles, moved to HSE06's gap, without excitons, local fields, phonons or spin–orbit coupling", "program": "dft", "known_error": "We have no test on magnets, and in our tests on 54 other crystals with direct gaps over 1.2 eV, it missed the refractive index measured below the gap by 3% on average."}, "notes": ["The onsets share the error of HSE06's gap. In our tests on 44 magnetic insulators of 3d metals, HSE06 missed the measured gap, mostly an edge of absorption, by 0.7 eV on average, and was usually too wide.", "The remaining notes are on the crystal's structure and ground state.", "r²SCAN+U+rVV10 can choose the wrong magnetic order, or give one to a crystal that really has none."], "caution": "Some of these results are doubtful; see the notes after them.", "structure": {"cell": {"a": 6.507, "c": 8.192}, "sites": [["Cs", "1a", 0, 0, 0], ["Ni", "1d", "1/3", "2/3", 0.5], ["Ru", "1f", "2/3", "1/3", 0.5], ["Br", "6l", 0.3652, 0.0047, 0.3243]], "relaxed_in": "r²SCAN+U+rVV10 (U = 2.4 eV on Ni)", "starting_structure": "a calculated one from the Alexandria database"}, "values": {"refractive_index_at_long_wavelengths": 1.95, "electronic_permittivity": 3.82, "refractive_index_at_589_nm": 2.11, "refractive_index_at_589_nm_by_polarisation": {"across c": 2.17, "along c": 1.97}, "birefringence_at_long_wavelengths": 0.108, "birefringence_at_589_nm": 0.24, "abbe_number": null, "onset_of_direct_absorption_at_1_per_μm_eV": 2.07, "onset_above_band_gap_eV": 0.11, "onset_of_direct_absorption_at_10_per_μm_eV": 3.39, "direct_absorption_at_589_nm_per_μm": 2.0, "efficiency_of_an_ideal_solar_cell_0.5_μm_thick_by_direct_absorption_percent": 14.1}, "ground_state": {"method": "r²SCAN+U+rVV10", "program": "dft", "energy_above_hull_meV_per_atom": 70, "magnetic_order": "antiferromagnetic"}, "notes_on_the_results": {"notes": ["Every transition is moved up by 1.35 eV, which makes the least direct gap 1.96 eV, as in HSE06. That is also its band gap.", "The transition across r²SCAN+U+rVV10's least direct gap is forbidden or nearly so: its Kane energy 2|p|²/m is under 0.01 eV. No transition at that point up to 3.0 eV higher has a mean Kane energy of 1 eV.", "Some polarisation reaches 1 per μm at 1.98 eV, but from 2.60 to 2.97 eV none does, and only at 3.23 eV do they all. By axis, it is first reached at 2.06 eV across c and 3.23 eV along c. In between, the strongest absorption falls back to 0.00 per μm, at 2.77 eV.", "Up to 9 eV, the mean ε₂, smoothed by 0.1 eV, has 5 peaks, of which the lowest in energy and the most prominent are 0.59 at 2.4 eV, 1.4 at 3.5 eV, 4.0 at 5.5 eV and 3.1 at 6.4 eV.", "Light of 589 nm lies above the direct gap, so the index there is the real part of a complex one, which we haven't tested and which can change fast with the wavelength. The mean index doesn't rise from 656 nm to 486, where it is 2.06 and 1.91, so it has no Abbe number.", "Sunlight (AM1.5G) offers 15.6 mA/cm² above the band gap of 1.96 eV, of which a film 500 nm thick on a mirror, with no reflection at its front, absorbs 9.3. With only the radiative loss of a perfect absorber with that gap, a film's efficiency would be 14.1%. That is as uncertain as the absorption near the edge.", "The shift exceeds the gap that it corrects, so the strength of the absorption near the edge is uncertain. Where that absorption is strong, the index is uncertain too, even at long wavelengths. In a magnet one shift for all transitions is crude, and those within an ion's own shell, which colour many such crystals, are missing. Its magnetic order, with its orbitals, has less symmetry than the given structure, and so adds to any difference between polarisations. Domains, or warmth, would average that part out.", "The order of its spins splits polarisations that the given structure makes alike, so the spread of the onsets is unsure, and the birefringence may owe something to that order.", "A weaker band lies below the main absorption, and the onset at 1 per μm may be either's.", "The remaining notes are on the crystal's structure and ground state.", "In its magnetic order, a distortion strains the crystal by up to 0.4% and shifts atoms by up to 0.03 Å, which is averaged out in the structure that is given.", "The crystal has moments on Ru, which has no U, and in our tests on such compounds the gap in r²SCAN+U+rVV10 was typically a third of HSE06's.", "The ground state leaves out spin–orbit coupling, which is strong on Ru, and can change or remove the moments, and with them the order and any gap."]}, "run_times": {"this_property": ["HSE06 single point with band energies (18 atoms, 12 k-points, bands at 6 k-points, spin-polarised): 3.5 min on 16 vCPUs (Intel Xeon).", "r²SCAN+U+rVV10 single point with independent-particle optics (18 atoms, 72 k-points, 36-point k-mesh for the optics, 208 bands, k·p interpolation between the k-points, spin-polarised): 2.2 min on 16 vCPUs (Intel Xeon).", "r²SCAN+U+rVV10 single point with independent-particle optics (18 atoms, 72 k-points, 1 k-point for the optics, 50 empty bands, spin-polarised): 3.0 min on 16 vCPUs (Intel Xeon).", "Together these used 2.3 vCPU-hours."]}}